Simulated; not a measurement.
{"formula": "La2MgVO6", "space_group": "R-3", "property": "surface energy and band edges", "of": {"face": "(0 0 0 1)", "termination": "half a plane of Mg, with LaO3 at 1.13 Å beneath it as cut"}, "method": {"name": "r²SCAN+U (U = 1 eV on V) on a slab, with HSE06 for the band edges that are marked so", "program": "dft", "known_error": "Magnets with a gap are untested, and on ten faces of other crystals ionisation energies were on average 0.8 eV too low in r²SCAN and 0.4 eV off in HSE06, and up to 1.7 and 1.1 too low. No slab in those tests had a U."}, "notes": ["The slab was started in the crystal's magnetic order, and no other was tried at the face.", "The band edges are the crystal's own, and leave out the face's states in the gap.", "The moments are sizes, for each element's outermost atoms, however deep those lie. Each is within a sphere whose radius is about 0.4 of its atom's shortest bond, so a change in that bond at the face changes the value by that alone.", "The cut leaves half of one plane on each side, and a face that ends in a whole plane can have very different values.", "The cut breaks 22.3 La–O (2.76 Å) and 11.1 Mg–O (2.05 Å) bonds per nm², for the two new faces together.", "The slab is bare and stoichiometric. A learned potential (PET-OMat) chose its cut and starting positions, from which r²SCAN+U relaxed it, with its middle held. A reconstruction may have been missed.", "The remaining notes are on the crystal's structure and ground state.", "r²SCAN+U can choose the wrong magnetic order, or give one to a crystal that really has none.", "A U can give moments to a compound with one d electron that really has none, as it does the metal SrVO₃, and VO₂, whose ions really pair."], "caution": "Some of these results are doubtful; see the notes after them.", "structure": {"cell": {"a": 5.574, "c": 13.274}, "sites": [["La", "6c", 0, 0, 0.2503], ["Mg", "3a", 0, 0, 0], ["V", "3b", 0, 0, 0.5], ["O", "18f", 0.01, 0.4384, 0.2475]], "relaxed_in": "r²SCAN+U (U = 1 eV on V)", "starting_structure": "a calculated one from the Materials Project", "slab": {"atoms": 100, "thickness_A": 22.1, "surface_cell": {"a": 5.57, "b": 9.65, "gamma": 90.0}}}, "values": {"surface_energy_J_per_m2": 1.43, "ionisation_energy_eV": 2.99, "electron_affinity_eV": 1.79, "ionisation_energy_hse06_eV": 3.96, "electron_affinity_hse06_eV": 1.16, "gap_at_face_eV": 1.04, "filled_surface_states_above_valence_top_eV": 0.15, "tensile_surface_stress_averaged_over_directions_N_per_m": -0.2, "outer_atoms_move_out_from_slab_middle_A": {"Mg": -0.28}, "moment_within_spheres_of_topmost_atoms_μB": {"V": 0.73}, "their_moment_within_spheres_in_the_crystal_μB": {"V": 0.79}}, "ground_state": {"method": "r²SCAN+U", "program": "dft", "energy_above_hull_meV_per_atom": 0, "magnetic_order": "ferromagnetic"}, "notes_on_the_results": {"notes": ["Those differ slightly, which adds to the error of any difference between the runs, and can by itself fail a check.", "In HSE06 the crystal and the slab may have their open shells in different states, so its band edges are less sure.", "In the slab's middle, the orbitals that have a U started from the crystal's own filling. Near its faces they went on from a thinner slab's, which had started from that too. The free atoms were slightly shaken. Some or all of the outer V ions ended in another filling than the crystal's. The outer ions' other fillings weren't searched, and one may lie lower.", "Another cut of this face gives 1.53 J/m², as the mean of its two sides."]}, "run_times": {"this_property": ["The learned potential PET-OMat, first guess at the structure, which DFT may not use (10 atoms): 7 s on 4 vCPUs (AMD EPYC).", "The learned potential PET-OMat, screening and relaxations of candidate slabs, 3 runs (at most 96 atoms): from 78 s (1 face) to 3.2 min (13 faces) on 16 vCPUs, summing to 5.8 min.", "r²SCAN+U relaxation in a fixed cell, 12 runs (spin-polarised): from 12 s (10 atoms, 108 k-points, 5 steps) to 19 min (100 atoms, 12 k-points, cell with vacuum, 7 steps) on 16 vCPUs, summing to 38 min.", "r²SCAN+U single point, 4 runs (10 atoms, spin-polarised): from 28 s (108 k-points) to 53 s (288 k-points) on 4 vCPUs (Intel Xeon), summing to 2.3 min.", "r²SCAN+U single point, 13 runs (spin-polarised): from 18 s (30 atoms, 9 k-points, cell with vacuum) to 13 min (100 atoms, 18 k-points, cell with vacuum) on 16 vCPUs, summing to 28 min.", "r²SCAN+U single point with band energies, 3 runs (spin-polarised, cell with vacuum): from 1.9 min (50 atoms, 36 k-points, bands at 38 k-points) to 9.1 min (100 atoms, 18 k-points, bands at 22 k-points) on 16 vCPUs, summing to 19 min.", "r²SCAN+U single point with band energies (10 atoms, 4×4×4 k-mesh, bands at 1 k-point, spin-polarised): 13 s on 4 vCPUs (Intel Xeon).", "HSE06 single point with band energies (10 atoms, 4×4×4 k-mesh, bands at 2 k-points, spin-polarised): 19 s on 16 vCPUs (AMD EPYC).", "HSE06 single point, 3 runs (spin-polarised, cell with vacuum): from 20 min (30 atoms, 9 k-points) to 3.4 h (60 atoms, 6 k-points) on 16 vCPUs, summing to 4.3 h.", "r²SCAN+U relaxation in a fixed cell, with its SCF unconverged (30 atoms, 9 k-points, spin-polarised, cell with vacuum): 3.3 min on 16 vCPUs (Intel Xeon).", "r²SCAN+U relaxation in a fixed cell (30 atoms, 9 k-points, spin-polarised, cell with vacuum, 16 steps): 58 min on 16 vCPUs (Intel Xeon).", "Together these used 110 vCPU-hours.", "These runs were for 4 cuts of its faces together."]}}